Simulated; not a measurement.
{"formula": "CaFe2PN", "space_group": "Cmcm", "property": "plasma frequency and Fermi velocity", "method": {"name": "r²SCAN", "program": "The DFT code and BoltzTraP2 26.3.1", "known_error": "In our tests on 28 metals, its plasma frequencies missed the measured ones by 13% in the median and were mostly too high, most of all in the magnets Fe and FeSn, at 1.7 and 2.6 times the measured."}, "notes": ["BoltzTraP2 interpolated the bands from 6318 irreducible k-points. The sums over the Fermi surface are at 300 K, without spin–orbit coupling. The plasma frequency is Drude's, unscreened. All electrons are taken to have one mean free path λ, which isn't calculated. Correlations that make electrons heavier are left out.", "These are the figures of the magnetic order that is given, and can change much with that order.", "The remaining notes are on the crystal's structure and ground state.", "r²SCAN can give a metal moments that are too large, or that the real one lacks, and can choose the wrong order.", "r²SCAN puts the magnetic metals Cr, Fe and Co too low in energy beside many of their compounds, so this crystal's energy above the hull may be too high."], "caution": "Some of these results are doubtful; see the notes after them.", "values": {"plasma_frequency_eV": 0.73, "rms_fermi_velocity_1e5_m_per_s": 1.91, "resistivity_times_mean_free_path_1e-16_ohm_m2": 206, "lowest_plasma_frequency_eV": 0.51, "highest_plasma_frequency_eV": 0.95, "resistivity_times_mean_free_path_along_best_axis_1e-16_ohm_m2": 144, "resistivity_times_mean_free_path_along_worst_axis_1e-16_ohm_m2": 294}, "structure": {"cell": {"a": 3.543, "b": 10.793, "c": 6.945}, "sites": [["Ca", "4c", 0, 0.4623, 0.25], ["Fe", "8f", 0, 0.166, 0.051], ["P", "4c", 0, 0.7346, 0.25], ["N", "4a", 0, 0, 0]], "relaxed_in": "r²SCAN", "starting_structure": "a calculated one from the Alexandria database"}, "ground_state": {"method": "r²SCAN", "program": "dft", "energy_above_hull_meV_per_atom": 5, "magnetic_order": "antiferromagnetic"}, "notes_on_the_results": {"notes": ["The plasma frequency is 0.95 eV along a, 0.65 along c and 0.51 along b, with a root mean square of 0.73. On their own k-mesh, these sums have 0.074 states per eV and atom at the Fermi level.", "The resistivity times λ is 144 × 10⁻¹⁶ Ω m² along a, 237 along c and 294 along b, with a harmonic mean of 206.", "In this method it has few carriers, whose number rests on a slight overlap of the bands, so these figures are only rough.", "The remaining notes are on the crystal's structure and ground state.", "The ground state's bands, in r²SCAN, touch or overlap only slightly, and that functional can close a real gap."]}, "run_times": {"this_property": ["r²SCAN single point with band energies, 27 runs (20 atoms, 336 k-points, spin-polarised): from 28 s (bands at 60 k-points) to 81 s (bands at 526 k-points) on 16 vCPUs (AMD EPYC), summing to 29 min.", "BoltzTraP2, band interpolation and Boltzmann transport, 5 runs (20 atoms, 8 bands): from 3 s (60 irreducible k-points) to 29 s (2,356 irreducible k-points) on 4 vCPUs (AMD EPYC), summing to 45 s.", "BoltzTraP2, band interpolation and Boltzmann transport (20 atoms, 8 bands, 6,318 irreducible k-points): 2.1 min on 32 vCPUs (Intel Xeon).", "Together these used 8.8 vCPU-hours."]}}